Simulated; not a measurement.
{"formula": "Ga4B6O15", "space_group": "R3", "property": "second-order optical susceptibility", "method": {"name": "r²SCAN perturbation theory to third order, for the electrons at low frequency with the ions held", "program": "The DFT code, with our own scripts for the figures over directions", "known_error": "In our tests on 17 crystals with gaps over 1.5 eV in r²SCAN, a main entry was typically 15% from the one measured with infrared light and at worst 3 times it, in NaNO₂, and small entries were far rougher."}, "notes": ["The response has local fields but no excitons, and keeps r²SCAN's own gap, which is about 5.4 eV on its k-mesh, though a mesh can miss the band edges.", "d is half of χ⁽²⁾, in Voigt's notation with x along a and z along c. Symmetry, and Kleinman's at low frequency, gives the entries that aren't listed, and all change sign in the inverted crystal.", "A powder's d is Kurtz and Perry's root mean square over orientations, which ignores phase matching. The largest d is a size, without its sign.", "Miller's ratio is the powder's d over the cube of the mean linear susceptibility.", "The remaining notes are on the crystal's structure and ground state.", "The gap in r²SCAN is typically 20 to 30% too narrow, by our tests."], "structure": {"cell": {"a": 11.854, "c": 6.572}, "sites": [["Ga", "3a", 0, 0, 0], ["Ga", "9b", 0.0283, 0.7707, 0.0593], ["B", "9b", 0.1832, 0.0448, 0.3174], ["B", "9b", 0.1953, 0.725, 0.3241], ["O", "9b", 0.0538, 0.1528, 0.1888], ["O", "9b", 0.0717, 0.6842, 0.2629], ["O", "9b", 0.1542, 0.1201, 0.8558], ["O", "9b", 0.1614, 0.0337, 0.5264], ["O", "9b", 0.1779, 0.7968, 0.9006]], "relaxed_in": "r²SCAN", "starting_structure": "a guess, made by putting other elements into another crystal's structure, and relaxing or resizing it with learned potentials"}, "values": {"powder_d_pm_per_V": 1.05, "largest_d_with_pump_and_harmonic_polarised_alike_pm_per_V": 1.3, "light_polarised_for_that_d": "at θ = 63° from z and φ = 5° from x", "d_pm_per_V": {"d33": 1.2, "d31": -1.07, "d11": -0.36, "d22": 0.09}, "refractive_indices_for_light_polarised": {"across c": 1.645, "along c": 1.707}, "miller_ratio_pm_per_V": 0.188}, "ground_state": {"method": "r²SCAN", "program": "dft", "energy_above_hull_meV_per_atom": 29, "magnetic_order": "none"}, "run_times": {"this_property": ["r²SCAN DFPT Raman tensors and χ⁽²⁾ with their ground state (25 atoms, 3×3×3 k-mesh, further k-points of its own for the field's response): 58 s on 16 vCPUs (Intel Xeon)."]}}